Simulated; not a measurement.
{"formula": "Li3IrH6", "space_group": "Pnma", "property": "lattice thermal conductivity", "of": {"temperature_K": 300}, "method": {"name": "harmonic phonons by finite displacements in r²SCAN", "program": "Our DFT code for the forces and phonopy 4.13 for the interpolation, with our own scripts for the force constants and sums", "known_error": "In our tests of r²SCAN, 11 of 136 crystals with a measured structure had an imaginary mode, and in 7 crystals whose lowest mode was at 20i to 73i cm⁻¹, VASP's lay within 9 cm⁻¹ of it."}, "notes": ["The values leave out spin–orbit coupling.", "The remaining notes are on the crystal's structure and ground state.", "The gap in r²SCAN is typically 20 to 30% too narrow, by our tests.", "With spin–orbit coupling a gap in r²SCAN is usually too narrow, so it needn't be nearer the real one than the gap without."], "caution": "Some of these results are doubtful; see the notes after them.", "structure": {"cell": {"a": 8.464, "b": 4.742, "c": 8.501}, "sites": [["Li", "4c", 0.0401, 0.25, 0.1323], ["Li", "4c", 0.2292, 0.25, 0.7435], ["Li", "4c", 0.3977, 0.25, 0.0227], ["Ir", "4c", 0.2245, 0.25, 0.3971], ["H", "4c", 0.115, 0.25, 0.5585], ["H", "4c", 0.3294, 0.25, 0.2346], ["H", "8d", 0.1037, 0.0071, 0.3241], ["H", "8d", 0.1559, 0.5033, 0.9688]], "relaxed_in": "r²SCAN", "starting_structure": "a calculated one from the Materials Project"}, "values": {"conductivity_W_per_m_K": null}, "ground_state": {"method": "r²SCAN", "program": "our DFT code", "energy_above_hull_meV_per_atom": 0, "magnetic_order": "none"}, "notes_on_the_results": {"notes": ["No conductivity was calculated, since the Boltzmann equation needs every phonon to be real.", "There are imaginary modes at 4 of the 8 wavevectors that were calculated. The lowest calculated mode is 189i cm⁻¹ at Γ. It has 88% of its kinetic energy on H. H moves furthest. So the crystal would distort at 0 K, unless zero-point motion prevents it. Heat can make such a structure stable, which harmonic phonons can't show."]}, "run_times": {"this_property": ["Our DFT code, r²SCAN single point (40 atoms, 32 k-points): 14 s on 4 vCPUs (AMD EPYC).", "Our DFT code, r²SCAN single point, 150 runs: from 7 s (40 atoms, 32 k-points) to 18 s (80 atoms, 16 k-points) on 16 vCPUs (AMD EPYC), summing to 31 min.", "Our DFT code, r²SCAN DFPT permittivity and Born charges with their ground state (40 atoms, 24 k-points, further k-points of its own for the field's response): 22 s on 16 vCPUs (AMD EPYC).", "phonopy, phonon spectrum and thermal properties from given force constants (40 atoms): 15 s on 4 vCPUs (AMD EPYC).", "phonopy, phonon density of states from given force constants (40 atoms): 6 s on 4 vCPUs (AMD EPYC).", "Together these used 8.4 vCPU-hours."]}}